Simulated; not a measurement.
{"formula": "NiIr3Si2", "space_group": "Pmc2_1", "property": "plasma frequency and Fermi velocity", "method": {"name": "r²SCAN", "program": "The DFT code and BoltzTraP2 26.3.1", "known_error": "In our tests on 28 metals, its plasma frequencies missed the measured ones by 13% in the median and were mostly too high, most of all in the magnets Fe and FeSn, at 1.7 and 2.6 times the measured."}, "notes": ["BoltzTraP2 interpolated the bands from 840 irreducible k-points. The sums over the Fermi surface are at 300 K, without spin–orbit coupling. The plasma frequency is Drude's, unscreened. All electrons are taken to have one mean free path λ, which isn't calculated. Correlations that make electrons heavier are left out.", "These are the figures of the magnetic order that is given, and can change much with that order."], "caution": "The crystal's structure or ground state is in some doubt; see the notes after the results.", "structure": {"cell": {"a": 3.917, "b": 7.467, "c": 5.309}, "sites": [["Ni", "2a", 0, 0.0446, 0], ["Ir", "2a", 0, 0.3128, 0.3708], ["Ir", "2b", 0.5, 0.169, 0.7002], ["Ir", "2b", 0.5, 0.4466, 0.0556], ["Si", "2a", 0, 0.3482, 0.822], ["Si", "2b", 0.5, 0.1434, 0.2472]], "relaxed_in": "r²SCAN", "starting_structure": "a calculated one from the Alexandria database"}, "values": {"plasma_frequency_eV": 2.27, "rms_fermi_velocity_1e5_m_per_s": 2.2, "resistivity_times_mean_free_path_1e-16_ohm_m2": 23.1, "lowest_plasma_frequency_eV": 2.02, "highest_plasma_frequency_eV": 2.47, "resistivity_times_mean_free_path_along_best_axis_1e-16_ohm_m2": 19.4, "resistivity_times_mean_free_path_along_worst_axis_1e-16_ohm_m2": 28.5}, "ground_state": {"method": "r²SCAN", "program": "dft", "energy_above_hull_meV_per_atom": 74, "magnetic_order": "antiferromagnetic", "kind_of_order_is_decided_in_this_method": false}, "notes_on_the_results": {"notes": ["The plasma frequency is 2.47 eV along c, 2.30 along a and 2.02 along b, with a root mean square of 2.27. On their own k-mesh, these sums have 0.52 states per eV and atom at the Fermi level.", "The resistivity times λ is 19.4 × 10⁻¹⁶ Ω m² along c, 23.2 along a and 28.5 along b, with a harmonic mean of 23.1.", "The remaining notes are on the crystal's structure and ground state.", "Another structure of this formula, one from OQMD in space group P-4m2, lies 40 meV per atom below the crystal.", "The magnetic order is undecided, since the lowest states are too close to rank with confidence. Only some starts reach its moments, and DFT often gives such a metal moments that the real one lacks, so this one's may not be real.", "Spin–orbit coupling takes the ground state's largest spin moment from 0.25 to 0.16 μB."]}, "run_times": {"this_property": ["r²SCAN single point with band energies, 9 runs (24 atoms, 280 k-points, spin-polarised): from 60 s (bands at 60 k-points) to 7.1 min (bands at 320 k-points) on 16 vCPUs, summing to 35 min.", "BoltzTraP2, band interpolation and Boltzmann transport, 4 runs (24 atoms): from 3 s (24 bands, 60 irreducible k-points) to 8 s (24 bands, 840 irreducible k-points) on 4 vCPUs (AMD EPYC), summing to 18 s.", "Together these used 9.3 vCPU-hours."]}}